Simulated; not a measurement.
{"formula": "K3GaTe3", "space_group": "P2_1/c", "property": "surface energy and band edges", "of": {"face": "(0 1 1)", "termination": "Te, with K at 0.51 Å and Ga at 0.61 Å beneath it as cut"}, "method": {"name": "r²SCAN+rVV10 on a slab, with HSE06 for the band edges that are marked so", "program": "dft", "known_error": "In our tests on ten faces, ionisation energies were on average 0.4 eV off in HSE06 and 0.8 in r²SCAN, and up to 1.1 and 1.7 too low (MgO), and seven faces' affinities 0.3 and 0.4 eV off on average, and up to 0.9 and 1.2; the surface energy is untested."}, "notes": ["The cut breaks 13.0 K–Te (3.44 to 4.00 Å) and 2.9 Ga–Te (2.71 Å) bonds per nm², for the two new faces together.", "The slab is bare and stoichiometric. A learned potential (PET-OMat) chose its cut and starting positions, from which r²SCAN+rVV10 relaxed it, with its middle held. A reconstruction may have been missed.", "The remaining notes are on the crystal's structure and ground state.", "The gap in r²SCAN+rVV10 is typically 20 to 30% too narrow, by our tests.", "With spin–orbit coupling a gap in r²SCAN+rVV10 is usually too narrow, so it needn't be nearer the real one than the gap without."], "caution": "Some of these results are doubtful; see the notes after them.", "structure": {"cell": {"a": 8.566, "b": 13.507, "c": 11.19, "beta": 127.26}, "sites": [["K", "4e", 0.1214, 0.1876, 0.4106], ["K", "4e", 0.3357, 0.5948, 0.1012], ["K", "4e", 0.3585, 0.6117, 0.5241], ["Ga", "4e", 0.066, 0.5659, 0.6664], ["Te", "4e", 0.1354, 0.0596, 0.7309], ["Te", "4e", 0.1656, 0.1116, 0.13], ["Te", "4e", 0.3604, 0.6888, 0.8177]], "relaxed_in": "r²SCAN+rVV10", "starting_structure": "a calculated one from the Materials Project", "slab": {"atoms": 84, "thickness_A": 22.3, "surface_cell": {"a": 8.57, "b": 16.28, "gamma": 83.7}}}, "values": {"surface_energy_J_per_m2": 0.33, "ionisation_energy_eV": 4.87, "electron_affinity_eV": 3.03, "ionisation_energy_hse06_eV": 5.13, "electron_affinity_hse06_eV": 2.8, "gap_at_face_eV": 1.84, "tensile_surface_stress_averaged_over_directions_N_per_m": 0.3, "outer_atoms_move_out_from_slab_middle_A": {"Te": 0.12}}, "ground_state": {"method": "r²SCAN+rVV10", "program": "dft", "energy_above_hull_meV_per_atom": 5, "magnetic_order": "none"}, "notes_on_the_results": {"notes": ["The values leave out spin–orbit coupling, which takes the crystal's gap from 1.84 to 1.71 eV, and can move both band edges.", "Another cut of this face, which the learned potential puts about as low or lower, wasn't calculated to the end or failed a check.", "The remaining notes are on the crystal's structure and ground state.", "The crystal lies 5 meV per atom above another structure of this formula, one from Alexandria in space group Cmce.", "The ground state's band edges weren't searched for again with spin–orbit coupling, so its gap with that may be too wide."]}, "run_times": {"this_property": ["The learned potential PET-OMat, first guess at the structure, which DFT may not use (28 atoms): 13 s on 4 vCPUs (Intel Xeon).", "The learned potential PET-OMat, screening and relaxations of candidate slabs, 4 runs: from 67 s (at most 128 atoms, 1 face) to 16 min (at most 128 atoms, 13 faces) on 16 vCPUs (AMD EPYC), summing to 27 min.", "r²SCAN+rVV10 relaxation in a fixed cell, 8 runs (cell with vacuum): from 27 s (28 atoms, 4 k-points, 6 steps) to 2.1 min (84 atoms, 4 k-points, 5 steps) on 16 vCPUs (Intel Xeon), summing to 8.8 min.", "r²SCAN+rVV10 single point, 13 runs: from 15 s (28 atoms, 24 k-points) to 2.4 min (84 atoms, 6 k-points, cell with vacuum) on 16 vCPUs, summing to 10 min.", "r²SCAN+rVV10 single point (28 atoms, 4 k-points, cell with vacuum): 63 s on 4 vCPUs (Intel Xeon).", "r²SCAN+rVV10 single point with band energies, 4 runs: from 18 s (28 atoms, 12 k-points, bands at 1 k-point) to 4.4 min (84 atoms, 6 k-points, bands at 17 k-points, cell with vacuum) on 16 vCPUs (Intel Xeon), summing to 12 min.", "r²SCAN+rVV10 single point with band energies (28 atoms, 8 k-points, bands at 1 k-point): 52 s on 4 vCPUs (Intel Xeon).", "HSE06 single point with band energies (28 atoms, 6 k-points, bands at 1 k-point): 19 s on 32 vCPUs (Intel Xeon).", "HSE06 single point, 3 runs (cell with vacuum): from 2.0 min (28 atoms, 4 k-points) to 4.2 min (56 atoms, 2 k-points) on 16 vCPUs (Intel Xeon), summing to 8.5 min.", "Together these used 18 vCPU-hours.", "These runs were for 5 cuts of its faces together."]}}